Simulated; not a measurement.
{"formula": "V2Co3Pt", "space_group": "Cmmm", "property": "Bader charges", "method": {"name": "r²SCAN, with Bader's analysis of the density", "program": "our DFT code", "known_error": "In our tests on over 100 crystals, our DFT code's and VASP's mean charges of an element differed by 0.01 e in the median, and by about 0.3 e at most, in perchlorates, where our DFT code's match a calculation with all the electrons."}, "notes": ["Sites are numbered by element in the order of the structure's list, and are given only where an element's atoms differ by 0.05 e or more.", "A Bader charge is not an oxidation state: in a salt it's usually smaller, and in an alloy it also counts how the atoms share the space.", "Our own script averages the atoms' charges, and gives any maximum of the density on a bond between two like atoms of a non-metal or metalloid to those atoms.", "Electrons between the atoms, as in an electride, count as an atom's unless the density has a maximum there.", "The values leave out spin–orbit coupling.", "The remaining notes are on the crystal's structure and ground state.", "r²SCAN puts the magnetic metals Cr, Fe and Co too low in energy beside many of their compounds, so one that has been made can seem unstable, most of all where that element is among its competing phases.", "r²SCAN can give a metal moments that are too large, or that the real one lacks, and can choose the wrong order."], "values": {"mean_charges_e": {"V": 1.03, "Co": -0.3, "Pt": -1.17}, "charges_of_unlike_sites_e": {"Co1": -0.05, "Co2": -0.42}, "mean_basin_volumes_Å3": {"V": 9.7, "Co": 12.0, "Pt": 17.8}}, "structure": {"cell": {"a": 3.807, "b": 11.22, "c": 3.427}, "sites": [["V", "4i", 0, 0.3356, 0], ["Co", "2c", 0.5, 0, 0.5], ["Co", "4j", 0, 0.1715, 0.5], ["Pt", "2a", 0, 0, 0]], "relaxed_in": "r²SCAN", "starting_structure": "a calculated one from the Alexandria database"}, "ground_state": {"method": "r²SCAN", "program": "our DFT code", "energy_above_hull_meV_per_atom": 126, "magnetic_order": "antiferromagnetic"}, "run_times": {"this_property": ["Our DFT code, r²SCAN single point with Bader charges (12 atoms, 675 k-points, spin-polarised): 35 s on 16 vCPUs (AMD EPYC)."]}}